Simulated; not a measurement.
{"formula": "BaSm2ZnO5", "space_group": "Pnma", "property": "the electronic and static permittivities, Born charges and optical vibrations at Γ", "method": {"name": "the dielectric response, starting from the crystal as relaxed in HSEsol", "program": "our DFT code", "run_in": "HSEsol", "by_quantity": ["birefringence: HSEsol, of the electrons alone, at long wavelengths; in size", "refractive index: HSEsol, of the electrons alone, at long wavelengths"], "in_general": "Perturbation theory gives the electronic permittivity and, except in most magnets, the Born charges. Where it can't take the ground state's functional, another stands in. Harmonic vibrations give the ions' part. Against measurements, r²SCAN's electronic permittivity was typically 5% off (HSE06's 2%), at worst 31% high or 66% low, and the top frequency 3%. Across 120 crystals, r²SCAN's static permittivity was typically 4% off below 20, and 21% above. Our DFT code gives the electrons' response and force constants. A repeat uses VASP. Our own scripts take slopes where runs give only forces or Berry phases, impose symmetry and sum rules, find the modes, and apply Gonze and Lee's formulas.", "caveats": ["Our DFT code calculated the response to a field and the vibrations at Γ by perturbation theory in HSEsol, for the relaxed crystal. The force constants come from a coarser k-mesh than usual, and are corrected by the change that r²SCAN shows between the two. The field's k-mesh was a little too coarse. So the response is corrected by two thirds of the change that r²SCAN shows from that mesh to a converged one, since HSE06's electronic permittivity changed by about that share in our tests.", "Our PAW files hold the 4f electrons of Sm in the core, as those of a trivalent ion, so its 4f moments and levels are left out unless a method treats that shell by name."]}, "values": {"electronic_permittivity": 4.12, "static_permittivity": 21.3, "refractive_index": 2.03, "birefringence": 0.024, "lowest_optical_vibration_at_Γ_in_cm⁻¹": 50, "highest_vibration_at_Γ_without_the_longitudinal_shift_in_cm⁻¹": 608, "highest_vibration_at_Γ_with_the_longitudinal_shift_in_cm⁻¹": 610}, "structure": {"cell": {"a": 12.433, "b": 5.746, "c": 7.139}, "sites": [["Ba", "4c", 0.0985, 0.25, 0.0768], ["Sm", "4c", 0.2075, 0.25, 0.619], ["Sm", "4c", 0.4253, 0.25, 0.8987], ["Zn", "4c", 0.3497, 0.25, 0.3092], ["O", "4c", 0.4015, 0.25, 0.5681], ["O", "8d", 0.0654, 0.5065, 0.6689], ["O", "8d", 0.2246, 0.005, 0.353]], "relaxed_in": "HSEsol", "starting_structure": "a measured one from the Crystallography Open Database"}, "notes_on_the_results": {"notes": ["Our DFT code calculated the response to a field and the vibrations at Γ by perturbation theory in HSEsol, for the relaxed crystal. The force constants come from a coarser k-mesh than usual, and are corrected by the change that r²SCAN shows between the two. The field's k-mesh was a little too coarse. So the response is corrected by two thirds of the change that r²SCAN shows from that mesh to a converged one, since HSE06's electronic permittivity changed by about that share in our tests. Uncorrected, its mean is 4.08.", "Electronic permittivity ε∞, with the ions held: 4.17 along a, 4.12 along b and 4.08 along c, with a mean of 4.12. Well below the gap and above the vibrations, the mean gives a refractive index of 2.030, and the birefringence is 0.024.", "Born charges in e, as means over directions, with their range over an element's sites: Ba +2.77, Sm +3.79 to +3.87, Zn +2.11, O −2.55 to −2.47.", "Static permittivity, with the ions free and the cell held: 19.5 along a, 25.4 along b and 19.1 along c, with a mean of 21.3. Of the 17.2 that the ions add to the mean, 2.70 comes from the vibration at 72 cm⁻¹ (kinetic energy 61% O and 31% Ba), 2.02 from that at 308 cm⁻¹ (80% O) and 1.81 from that at 211 cm⁻¹ (89% O). The lowest vibration that adds 0.1 or more is at 67 cm⁻¹ (78% Ba and 18% Sm), and adds 0.46. The polar vibrations' mean frequency, weighted by what each adds and taken over inverse squares, is 117 cm⁻¹.", "Optical vibrations at Γ, without the longitudinal shift, run from 50 to 608 cm⁻¹, and number 105. The lowest one's kinetic energy is 39% Sm, 34% Ba and 23% O, and the highest one's 99% O. With the field that a long polar wave brings, the highest frequency in any direction is 610 cm⁻¹."]}, "run_times": {"this_calculation": ["Our DFT code, HSEsol DFPT Γ-point phonons with their ground state (36 atoms, 8 k-points): 71 min on 32 vCPUs (AMD EPYC).", "Our DFT code, r²SCAN DFPT Γ-point phonons with their ground state, 2 runs (36 atoms): 7.0 min (8 k-points) and 8.1 min (16 k-points) on 16 vCPUs (AMD EPYC).", "Our DFT code, HSEsol single point (36 atoms, 6 k-points): 92 s on 16 vCPUs (AMD EPYC).", "Our DFT code, HSEsol DFPT permittivity and Born charges with their ground state (36 atoms, 6 k-points): 17 min on 16 vCPUs (AMD EPYC).", "Our DFT code, r²SCAN DFPT permittivity and Born charges with their ground state, 2 runs (36 atoms): 66 s (6 k-points) and 4.3 min (16 k-points, 72-point k-mesh for the field's response in a reduced basis) on 16 vCPUs (AMD EPYC).", "Together these used 48 vCPU-hours."]}}